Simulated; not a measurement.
{"formula": "Li2Mn3CrO8", "space_group": "C2/m", "property": "relaxed structure and formation energy", "method": {"name": "r²SCAN+U (U = 1.7 eV on Mn and 1 eV on Cr)", "program": "dft", "known_error": "On oxides and halides with a U in our tests, it missed measured formation enthalpies by 0.03 eV per atom and volumes by 1% on average. Its competing phases and elements may have used any of our builds. Put on one zero, their energies agreed within 0.13 meV per atom in nine of ten, but about one magnetic run in fifty ended in another state."}, "notes": ["A learned potential took the relaxation's first steps, and DFT finished it. No distortion of lower symmetry was looked for, except any that an order of spins or orbitals brings, so the crystal may be unstable against one.", "The hull is built from a list of measured and predicted phases of these elements, in the same method. Most of those were relaxed by a learned potential and then loosely by DFT, which in a few left the potential's cell as it was.", "The energies of the metals with a U, and of O₂, F₂ and Cl₂, each have a shift that is fitted to measured formation enthalpies.", "A label such as Mn1 counts that element's sites, in the structure's order.", "The formation energy is relative to bcc Li, Mn's fitted energy, Cr's fitted energy and O₂'s fitted energy.", "In our tests on oxides, the gap in r²SCAN with a U missed measured ones by 0.5 eV on average, and was about as often too wide as too narrow.", "r²SCAN+U can choose the wrong magnetic order, or give one to a crystal that really has none."], "caution": "Some of these results are doubtful; see the notes after them.", "structure": {"cell": {"a": 10.078, "b": 5.715, "c": 5.781, "beta": 123.14}, "sites": [["Li", "4i", 0.3865, 0, 0.133], ["Mn", "2a", 0, 0, 0], ["Mn", "4f", 0.25, 0.25, 0.5], ["Cr", "2c", 0, 0, 0.5], ["O", "4i", 0.2367, 0, 0.71], ["O", "4i", 0.2592, 0, 0.2929], ["O", "8j", 0.024, 0.2283, 0.2667]], "relaxed_in": "r²SCAN+U (U = 1.7 eV on Mn and 1 eV on Cr)", "before_relaxation": {"source": "a guess, made by putting other elements into another crystal's structure, and relaxing or resizing it with learned potentials", "space_group": "C2/m", "cell": {"a": 10.093, "b": 5.699, "c": 5.793, "beta": 123.77}, "sites": [["Li", "4i", 0.3854, 0, 0.1326], ["Mn", "2a", 0, 0, 0], ["Mn", "4f", 0.25, 0.25, 0.5], ["Cr", "2c", 0, 0, 0.5], ["O", "4i", 0.2366, 0, 0.709], ["O", "4i", 0.2582, 0, 0.2908], ["O", "8j", 0.0234, 0.2276, 0.2666]]}}, "values": {"formation_energy_eV_per_atom": -2.153, "energy_above_hull_meV_per_atom": 0, "band_gap_eV": 0.72, "gap_is_direct": false, "least_direct_gap_eV": 1.15, "density_g_per_cm3": 4.27, "volume_Å3_per_atom": 9.96, "magnetic_order": "ferrimagnetic", "kind_of_order_is_decided_in_this_method": true, "net_moment_μB_per_formula_unit": 7.0, "dimensions_of_bonding": 3, "is_polar": false, "nearest_neighbours_Å": {"Mn–O": 1.9, "Li–O": 1.94, "Cr–O": 1.98}, "neighbours": {"Li": "4 O (2 at 1.94, 1 at 1.95 and 1 at 2.05 Å) [LiO₄ tetrahedron]", "Mn1": "6 O (4 at 1.93 and 2 at 2.20 Å) [MnO₆ octahedron, uneven bonds, angles 79 to 101°]", "Mn2": "6 O (2 at 1.90, 2 at 1.91 and 2 at 1.93 Å) [MnO₆ octahedron, angles 83 to 97°]", "Cr": "6 O (4 at 1.98 and 2 at 2.00 Å) [CrO₆ octahedron, angles 82 to 98°]", "O1 and O3": "2 Mn at 1.91 to 1.93 Å, 1 Cr at 1.98 to 2.00 Å and 1 Li at 1.94 to 2.05 Å", "O2": "3 Mn (2 at 1.90 and 1 at 2.20 Å) and 1 Li at 1.95 Å"}, "shortest_distances_of_other_pairs_Å": {"Mn–Mn": 2.86, "Mn–Cr": 2.89, "Li–Mn": 3.32, "Li–Cr": 3.36, "Li–Li": 3.38}, "lowest_mixture_of_other_formulas": [{"formula": "Li5Mn7O16", "space_group": "Pnnm", "share_of_atoms": 0.364, "formation_energy_eV_per_atom": -2.078, "structure_is_from": "the Materials Project"}, {"formula": "LiMnCrO4", "space_group": "Imma", "share_of_atoms": 0.364, "formation_energy_eV_per_atom": -2.232, "structure_is_from": "the Materials Project"}, {"formula": "Mn3CrO6", "space_group": "Ia-3", "share_of_atoms": 0.195, "formation_energy_eV_per_atom": -2.129, "structure_is_from": "our own calculations"}, {"formula": "Li2MnO3", "space_group": "C2/m", "share_of_atoms": 0.078, "formation_energy_eV_per_atom": -2.198, "structure_is_from": "the Materials Project"}], "energy_above_that_mixture_meV_per_atom": 0}, "notes_on_the_results": {"notes": ["Through its 4 O, Li shares corners with 9 Mn and 3 Cr. Through its 6 O, each Mn shares edges with 4 Mn and 2 Cr, and corners with 6 Li. Through its 6 O, Cr shares edges with 6 Mn, and corners with 6 Li.", "Another structure of this formula, one from the Materials Project in space group P4_32_12, lies 5 meV per atom above the crystal, which counts as a tie, and has nearly the same volume.", "The relaxed crystal is itself among the listed phases, one built by analogy with a form of Li₂CrV₃O₈.", "In rougher runs, whose k-points may differ, another magnetic order lies only 3.6 meV per Mn or Cr atom above the one that is given, and has a gap in r²SCAN+U that is about 0.4 eV wider.", "Occupations of the d shells' natural orbitals, out of 1 for each spin, with U = 1 eV on Cr and 1.7 eV on Mn: Mn1, majority 1.00, 0.99 × 2, 0.98, 0.47 and minority 0.25, 0.17, 0.08, 0.06 × 2; Mn2, majority 1.00, 0.99 × 2, 0.50, 0.49 and minority 0.34, 0.31, 0.13, 0.11 × 2; Cr, majority 0.99, 0.97 × 2, 0.31 × 2 and minority 0.25, 0.24, 0.10, 0.09, 0.08.", "The electrons with a U may settle in several states, and this is the lowest that a search found in this cell.", "The band gap is indirect, from Γ to the zone-boundary point k = (1, 0, 0). Both edges of the gap belong to the majority spin. The least direct gap within one spin lies at a point near k = (0.7, 0.38, −0.45). Here k is in the reciprocal axes of the conventional cell."]}, "run_times": {"relaxation_and_ground_state": ["The learned potential PET-OMat, first guess at the structure, which DFT may not use (14 atoms): 9 s on 4 vCPUs (AMD EPYC).", "r²SCAN+U single point, 13 runs (14 atoms, spin-polarised): from 11 s (48 k-points, light settings) to 35 s (5×5×5 k-mesh, light settings) on 4 vCPUs, summing to 4.9 min.", "r²SCAN+U single point, 15 runs (spin-polarised): from 6 s (14 atoms, 5×5×5 k-mesh, light settings) to 22 s (28 atoms, 64 k-points, light settings) on 16 vCPUs, summing to 3.2 min.", "r²SCAN+U search for the lowest filling of the orbitals, 2 runs (14 atoms, 16 k-points, spin-polarised, light settings): 12 s each on 4 vCPUs.", "r²SCAN+U relaxation, 3 runs (spin-polarised): from 11 s (14 atoms, 5×5×5 k-mesh, 9 steps) to 37 s (28 atoms, 64 k-points, 8 steps) on 16 vCPUs, summing to 69 s.", "r²SCAN+U single point with band energies, 2 runs (14 atoms, 320 k-points, spin-polarised): 7 s (bands at 25 k-points) and 12 s (bands at 247 k-points) on 16 vCPUs (AMD EPYC).", "Together these used 97 vCPU-minutes."]}}